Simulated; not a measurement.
{"material": "amorphous Ti₇₃Hf₂₇ oxide", "family": "amorphous high-κ oxides", "design": {"base": "Ti", "second": "Hf", "second_percent": 27, "third": null, "third_percent": 0, "fourth": null, "fourth_percent": 0, "nitrogen": 0}, "nominal_atomic_percent": {"Hf": 9.0, "O": 66.67, "Ti": 24.33}, "method": "One cell of this glass, which learned potentials quenched from the melt and DFT then relaxed. One cell's values scatter about the glass's. Springs kept the hot anions from pairing. So fast a quench leaves more disorder than a real glass has, and the composition may really crystallise or unmix. VASP then calculated the cells in r²SCAN+rVV10 at one k-point, without spin. A cell counts as relaxed if no force is over 0.15 eV/Å. A learned potential proposes how the ions follow a strain or a field, and directions in which it slides are pinned. That can leave one cell's modulus a fifth too high. The moduli are Voigt's averages, an upper bound. Neighbours are counted within 1.32 times the cation's usual distance to its three nearest anions, and their means are over the cations. The mean bond length averages each kind of bond's median. The formation energy is from the elements' crystals and molecules, whose runs had their own cutoff and k-meshes, with no correction. The electrons' responses are plain r²SCAN's. The spectrum is of independent electrons on a finer mesh, with the empty bands raised by HSE06's shift. Tauc's line is fitted where α is 30,000 to 200,000 per cm, and no gap is given where it ends well below the cells' lowest transitions. The index is at 633 nm, from ε∞ in a finite field, with that spectrum's dispersion.", "check_against_measurements": {"summary": "Against measurements on dense films and bulk glasses of oxides and oxynitrides, this method's mean error, and its root-mean-square error in a change, were: density 1% low and 5% (45 cases); Young's modulus 18% low and 21% (29 cases); index 1% high and 3% (34 cases); dielectric constant κ 3% low and 37% (76 cases); Tauc gap 13% low and 23% (31 cases, and 1 with no value). Over amorphous materials of all sorts, they were 1% high and 2% for 50 bond lengths, and 1% high and 13% for 53 coordination numbers. No formation energy or thermal conductivity was compared.", "properties": {"density": {"bar": "met", "least_change_taken_as_resolved": "12%"}, "Young's modulus": {"bar": "missed, with an error in a change of 21% (23% among films), against a bar of 11% and 64% for predicting no change", "least_change_taken_as_resolved": "26%"}, "refractive index": {"bar": "missed, with an error in a change of 4.1% among films, against a bar of 3.5% and 19% for predicting no change", "least_change_taken_as_resolved": "7%"}, "dielectric constant κ": {"bar": "missed, with an error in a change of 37% (45% among films), against a bar of 15% and 90% for predicting no change", "least_change_taken_as_resolved": "57%"}, "Tauc gap": {"bar": "missed, with an error in a change of 23%, against a bar of 9% and 39% for predicting no change", "least_change_taken_as_resolved": "26%"}, "mean bond length": {"bar": "missed, with an error in a change of 2.7% among films, against a bar of 2% and 22% for predicting no change", "least_change_taken_as_resolved": "4%"}, "mean coordination number": {"bar": "missed, with an error in a change of 13% (15% among films), against a bar of 10% and 69% for predicting no change", "least_change_taken_as_resolved": "17%"}}}, "atoms_in_the_cell": {"Hf": 9, "O": 66, "Ti": 24}, "density_g_per_cm3": 5.561, "youngs_modulus_gpa": 105.895, "mean_coordination": 5.818, "mean_bond_length_angstrom": 1.989, "formation_energy_ev_per_atom": -3.417, "static_dielectric_constant": 29.132, "refractive_index": 2.323, "tauc_gap_ev": 4.045, "bulk_modulus_gpa": 62.72, "shear_modulus_gpa": 43.449, "electronic_dielectric_constant": 5.113, "hse06_gap_between_levels_at_gamma_ev": 4.034, "failures": [], "structure_from_the_learned_potential": {"cubic_cell_side_angstrom": 10.445, "positions_angstrom": {"Hf": [[0.31, 2.577, 7.514], [5.116, 0.892, 1.181], [7.864, 8.448, 6.86], [10.062, 6.337, 8.353], [2.469, 9.051, 3.332], [2.461, 8.051, 6.723], [10.159, 6.963, 4.832], [7.489, 1.94, 4.129], [2.452, 1.727, 2.717]], "O": [[2.411, 6.52, 0.474], [6.199, 0.671, 2.968], [8.857, 0.44, 4.019], [4.38, 7.602, 7.578], [3.976, 2.533, 1.468], [8.39, 7.034, 3.684], [6.49, 8.376, 5.32], [9.312, 4.102, 7.451], [3.725, 2.471, 4.007], [4.168, 4.598, 5.225], [9.861, 2.137, 5.557], [8.425, 5.7, 9.303], [6.311, 3.41, 3.13], [6.237, 5.24, 7.777], [9.045, 8.854, 1.932], [2.732, 9.968, 7.103], [0.937, 4.712, 8.856], [1.523, 2.306, 0.861], [9.732, 1.658, 8.985], [7.261, 3.092, 5.826], [8.463, 10.221, 10.277], [1.386, 8.399, 4.939], [2.149, 2.122, 8.452], [5.336, 10.191, 8.025], [9.593, 8.38, 8.12], [3.457, 6.836, 5.464], [9.427, 8.826, 5.455], [3.336, 4.871, 2.355], [6.762, 7.835, 8.503], [6.819, 1.997, 0.897], [1.331, 9.135, 1.522], [5.62, 5.906, 2.741], [4.113, 1.245, 9.801], [0.975, 3.01, 3.202], [0.932, 6.39, 6.49], [0.635, 9.799, 9.699], [1.386, 3.602, 6.025], [1.692, 7.34, 8.581], [8.405, 5.329, 1.84], [8.715, 6.573, 6.671], [3.357, 9.035, 9.766], [3.395, 7.473, 2.5], [8.833, 3.293, 0.374], [9.255, 4.953, 4.946], [10.283, 7.173, 10.435], [6.239, 4.718, 0.314], [3.298, 5.24, 7.471], [8.029, 10.364, 7.471], [0.264, 0.421, 6.965], [5.839, 9.664, 0.229], [7.511, 7.36, 0.619], [1.321, 5.375, 4.156], [3.512, 0.055, 2.197], [4.647, 1.916, 7.032], [6.254, 8.564, 2.797], [1.302, 0.338, 3.846], [0.334, 7.079, 2.761], [9.914, 1.138, 1.545], [6.412, 5.818, 5.382], [0.499, 4.784, 1.372], [4.018, 9.508, 4.578], [6.474, 0.627, 5.435], [5.03, 6.983, 10.272], [8.946, 3.044, 3.072], [3.524, 4.32, 9.986], [7.044, 2.116, 8.639]], "Ti": [[2.477, 5.529, 9.133], [8.099, 1.713, 10.014], [6.722, 6.02, 9.474], [10.14, 9.97, 0.933], [9.304, 6.879, 1.482], [1.625, 5.79, 2.211], [9.726, 10.213, 8.377], [5.721, 9.784, 4.265], [10.24, 0.083, 5.027], [4.347, 6.332, 1.477], [2.942, 2.645, 10.21], [10.206, 2.987, 1.629], [4.56, 3.969, 3.531], [10.408, 3.6, 4.605], [7.884, 4.677, 6.472], [6.68, 6.986, 3.915], [2.348, 5.158, 5.711], [7.322, 3.948, 1.506], [5.096, 8.571, 9.077], [1.809, 8.355, 10.265], [7.28, 8.965, 1.205], [4.908, 5.973, 6.551], [3.572, 0.84, 7.98], [6.303, 1.16, 7.256]]}}, "structure_relaxed_by_dft": {"cubic_cell_side_angstrom": 10.44, "positions_angstrom": {"Hf": [[0.318, 2.546, 7.5], [5.099, 0.872, 1.184], [7.858, 8.423, 6.858], [10.092, 6.326, 8.341], [2.462, 9.056, 3.344], [2.465, 8.049, 6.726], [10.162, 6.962, 4.845], [7.477, 1.931, 4.12], [2.382, 1.738, 2.659]], "O": [[2.397, 6.52, 0.478], [6.18, 0.661, 2.977], [8.858, 0.437, 3.979], [4.374, 7.584, 7.586], [3.974, 2.534, 1.478], [8.4, 7.029, 3.689], [6.488, 8.33, 5.317], [9.35, 4.1, 7.432], [3.614, 2.477, 3.999], [4.167, 4.591, 5.2], [9.853, 2.107, 5.545], [8.444, 5.693, 9.288], [6.263, 3.369, 3.125], [6.273, 5.259, 7.752], [9.049, 8.824, 1.923], [2.741, 9.962, 7.121], [0.982, 4.733, 8.904], [1.527, 2.463, 0.821], [9.727, 1.658, 8.983], [7.279, 3.099, 5.807], [8.475, 10.25, 10.304], [1.393, 8.404, 4.959], [2.166, 2.144, 8.44], [5.331, 10.191, 8.046], [9.593, 8.364, 8.111], [3.472, 6.831, 5.463], [9.413, 8.827, 5.46], [3.298, 4.858, 2.342], [6.764, 7.836, 8.514], [6.805, 1.978, 0.888], [1.335, 9.133, 1.531], [5.602, 5.887, 2.703], [4.101, 1.244, 9.804], [0.953, 3.064, 3.187], [0.94, 6.391, 6.495], [0.62, 9.792, 9.719], [1.348, 3.627, 6.034], [1.708, 7.338, 8.582], [8.326, 5.326, 1.863], [8.729, 6.565, 6.659], [3.357, 9.012, 9.784], [3.355, 7.447, 2.522], [8.813, 3.283, 0.368], [9.26, 4.956, 4.932], [10.297, 7.181, 10.413], [6.253, 4.688, 0.272], [3.308, 5.214, 7.454], [8.013, 10.339, 7.506], [0.265, 0.411, 6.977], [5.85, 9.645, 0.237], [7.526, 7.332, 0.604], [1.327, 5.396, 4.168], [3.486, 0.064, 2.202], [4.647, 1.906, 7.005], [6.269, 8.543, 2.798], [1.294, 0.346, 3.848], [0.343, 7.118, 2.78], [10.077, 1.155, 1.601], [6.424, 5.787, 5.351], [0.363, 4.906, 1.417], [4.026, 9.477, 4.582], [6.511, 0.592, 5.442], [5.023, 6.965, 10.271], [8.899, 3.036, 3.042], [3.589, 4.371, 10.009], [7.026, 2.139, 8.609]], "Ti": [[2.519, 5.556, 9.133], [8.078, 1.719, 9.981], [6.74, 6.014, 9.473], [10.145, 9.977, 0.964], [9.332, 6.816, 1.465], [1.606, 5.816, 2.253], [9.718, 10.194, 8.383], [5.731, 9.751, 4.267], [10.228, 0.083, 5.014], [4.317, 6.327, 1.466], [2.974, 2.698, 10.188], [10.184, 3.041, 1.612], [4.514, 3.923, 3.486], [10.391, 3.596, 4.621], [7.88, 4.676, 6.492], [6.687, 6.947, 3.887], [2.38, 5.137, 5.705], [7.288, 3.923, 1.509], [5.092, 8.565, 9.082], [1.792, 8.35, 10.274], [7.294, 8.939, 1.201], [4.914, 5.961, 6.513], [3.569, 0.851, 7.978], [6.303, 1.139, 7.247]]}}, "run_times": ["melt and quench on the learned potential PET-MAD-S 1.6 (with VASP's single points, to correct its pressure), 6 runs (99 to 102 atoms): 4,792 to 8,827 s each on 4 vCPUs (AMD EPYC, Intel Xeon).", "r²SCAN+rVV10 relaxation in VASP, 6 runs (99 to 102 atoms): 364 to 2,160 s each on 16 vCPUs (AMD EPYC, Intel Xeon).", "r²SCAN response to a field in VASP, 4 runs (99 to 102 atoms): 1,251 to 1,629 s each on 16 vCPUs (AMD EPYC).", "r²SCAN+rVV10 force constants in VASP, 4 runs (99 to 102 atoms): 734 to 1,668 s each on 16 vCPUs (AMD EPYC, Intel Xeon).", "r²SCAN+rVV10 elastic constants in VASP, 6 runs (99 to 102 atoms): 917 to 2,945 s each on 16 vCPUs (AMD EPYC, Intel Xeon).", "HSE06 levels in VASP, 4 runs (99 to 102 atoms): 288 to 509 s each on 16 vCPUs (AMD EPYC, Intel Xeon).", "r²SCAN optical spectrum in VASP, 4 runs (99 to 102 atoms): 940 to 1,114 s each on 16 vCPUs (AMD EPYC, Intel Xeon)."]}